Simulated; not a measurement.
{"formula": "TiBO3", "space_group": "C2/c", "property": "magnetic ordering temperature, exchange couplings and magnons", "method": {"name": "r²SCAN+U (U = 1.4 eV on Ti) fit to collinear orders' energies, with a classical Monte Carlo", "program": "The DFT code and UppASD 6.0.2", "known_error": "On oxides and fluorides with a U it was mostly too low, and came within a quarter of the measured ordering temperature for 7 of 9 in our first test but only 1 of 11 in a second, where it gave 0.1 to 2 times the measured one, and it was far too high for a ferromagnetic iodide."}, "notes": ["These values belong to the calculated collinear order, which may well not be the real one, and another order would have others.", "The couplings are from the energies of collinear orders, with the relaxed crystal held. 20 runs were made, in cells of up to 20 atoms. The k-meshes have 48 to 100 points.", "The model leaves out anisotropy, which can hold a collinear order against a small gain.", "The Curie–Weiss temperature is much rougher than an ordering temperature, and can have the wrong sign where couplings compete.", "A coupling's neighbours are the number of such pairs that an atom of its first site has, on average.", "With the same couplings, quantum spins S would have mean-field and Curie–Weiss temperatures (S + 1)/S times as large as these classical ones.", "With a U the couplings and magnons may still be too strong. Classical spins order too low, which can hide that in the temperature.", "The remaining notes are on the crystal's structure and ground state.", "r²SCAN+U can choose the wrong magnetic order, or give one to a crystal that really has none.", "A U can give moments to a compound with one d electron that really has none, as it does the metal SrVO₃, and VO₂, whose ions really pair.", "With a U, an order of the d orbitals can distort a crystal far more than it really does."], "caution": "Some of these results are doubtful; see the notes after them.", "values": {"curie_temperature_K": null, "mean_field_temperature_K": null, "curie_weiss_temperature_K": 26, "model_keeps_the_order": false, "magnon_bandwidth_meV": null, "mean_spins_with_what_they_induce_μB": {"Ti": 1.0}, "chief_couplings": [{"pair": "Ti–Ti", "distance_Å": 3.66, "neighbours": 4, "J_meV": 1.69}, {"pair": "Ti–Ti", "distance_Å": 3.72, "neighbours": 2, "J_meV": 0.41}, {"pair": "Ti–Ti", "distance_Å": 4.63, "neighbours": 2, "J_meV": 0.18}, {"pair": "Ti–Ti", "distance_Å": 4.7, "neighbours": 2, "J_meV": -0.69}, {"pair": "Ti–Ti", "distance_Å": 4.7, "neighbours": 2, "J_meV": 0.05}, {"pair": "Ti–Ti", "distance_Å": 5.68, "neighbours": 2, "J_meV": -0.01}, {"pair": "Ti–Ti", "distance_Å": 5.69, "neighbours": 2, "J_meV": 0.03}, {"pair": "Ti–Ti", "distance_Å": 5.69, "neighbours": 2, "J_meV": -0.02}, {"pair": "Ti–Ti", "distance_Å": 5.94, "neighbours": 4, "J_meV": 0.04}, {"pair": "Ti–Ti", "distance_Å": 7.33, "neighbours": 2, "J_meV": -0.07}]}, "structure": {"cell": {"a": 8.184, "b": 4.633, "c": 5.675, "beta": 118.16}, "sites": [["Ti", "4c", 0.25, 0.25, 0], ["B", "4e", 0, 0.2503, 0.25], ["O", "4e", 0, 0.5468, 0.25], ["O", "8f", 0.1458, 0.0997, 0.2514]], "relaxed_in": "r²SCAN+U (U = 1.4 eV on Ti)", "starting_structure": "a measured one from the Crystallography Open Database"}, "ground_state": {"method": "r²SCAN+U", "program": "dft", "energy_above_hull_meV_per_atom": 0, "magnetic_order": "ferromagnetic", "kind_of_order_is_decided_in_this_method": false}, "notes_on_the_results": {"notes": ["They are fitted to E = −Σ J e·e over pairs of unit vectors, so a positive J favours parallel spins. There are 10 couplings, out to 7.3 Å, which take in those of longer bonds. The fit has no separate term for one bond within that reach. The fit misses the energies by 0.00 meV per spin, where those energies span 8.0 meV per spin. One of the orders lies 0.26 meV per spin below the calculated order.", "All of one atom's couplings add up to: Ti +6.67 meV.", "Cooled in UppASD, the model ends in another collinear order, 0.26 meV per spin below this order. That gain is 7.4% of the cooled state's energy. In that state the Ti–Ti pairs at 3.72 Å that are parallel in this order have a mean cosine of −1.00, and the Ti–Ti pairs at 4.70 Å that are parallel in this order have a mean cosine of −1.00.", "In a classical Monte Carlo (UppASD) the cooled state orders at 16 K, against 28 K in mean field. Since that state isn't the collinear order that was calculated, neither of its temperatures is given as a value. In one direction the order has next to no stiffness, so the Monte Carlo's figure depends much on the shape of the sample that was simulated, and isn't given as a value.", "The remaining notes are on the crystal's structure and ground state.", "The crystal's relaxation began in space group R-3c with 10 atoms in the primitive cell, and didn't keep that symmetry.", "The magnetic order is undecided, since the lowest states are too close to rank with confidence.", "The gap depends on the order: in r²SCAN+U and on the same k-points, another state, with opposed spins and no net moment, has a gap that is 0.28 eV wider."]}, "run_times": {"this_property": ["r²SCAN+U single point, 9 runs (spin-polarised): from 23 s (10 atoms, 100 k-points) to 79 s (20 atoms, 48 k-points) on 4 vCPUs, summing to 6.1 min.", "r²SCAN+U single point, 11 runs (20 atoms, spin-polarised): from 8 s (50 k-points) to 24 s (60 k-points) on 16 vCPUs, summing to 3.2 min.", "UppASD, classical Heisenberg Monte Carlo temperature scan with the model's ground state (2 spins and 24 couplings per cell, supercells of some thousands of spins): 40 s on 16 vCPUs (AMD EPYC).", "Together these used 86 vCPU-minutes."]}}